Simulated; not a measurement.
{"series": "Ions by the loss of Cl from ZrClₙ(OH), in the gas", "what_changes": "the number of Cl ligands, n", "about": "These values are gathered from the members' own records, and the series may have further members that aren't given here. A pair of members is compared in the methods that have both. The methods disagree on it if two put it in opposite orders, each by more than any stated margin, and it's otherwise too close to tell if one is within that margin. Signs are counted likewise. A percentage is null where the mean size is within the margin. Agreement between methods doesn't show that they're right.", "quantities": [{"quantity": "the threshold at 0 K of dissociative attachment, with the electron on what is lost, in eV", "methods_and_checks": ["A threshold is the least energy that an electron has to bring for the parts at rest, with no barrier or resonance calculated, and a negative one means that the step gives out energy. Single points in PySCF, in a triple-zeta basis with diffuse functions (quadruple zeta for CCSD(T)), on ωB97X-D3(BJ) structures, with a shared spin–orbit shift and, unless the value is vertical, zero-point energy. A member may never have been made. Each ion has the lowest form that any start reached. Other isomers weren't searched for, and may lie lower. Thresholds of attachment aren't checked against measurements."], "members": [{"member": "e⁻ + ZrCl(OH) → Zr(OH) + Cl⁻", "note": "The singlet of ZrCl(OH) lies too close to its triplet to be sure of its spin. In the reference determinant of B2GP-PLYP-D3(BJ), Zr(OH) is a mixture of spins (⟨S²⟩ is 0.98, against 0.75 for a pure doublet), which makes B2GP-PLYP-D3(BJ) less sure.", "ωB97M-V": 1.53, "PBE0-D3(BJ)": 1.85, "r²SCAN-D4": 1.85, "B2GP-PLYP-D3(BJ)": 1.73, "CCSD(T)": 1.51}, {"member": "e⁻ + ZrCl2(OH) → ZrCl(OH) + Cl⁻", "note": "The singlet of ZrCl(OH) lies too close to its triplet to be sure of its spin.", "ωB97M-V": 1.81, "PBE0-D3(BJ)": 1.78, "r²SCAN-D4": 1.8, "B2GP-PLYP-D3(BJ)": 1.87, "CCSD(T)": 1.85}], "agreement": {"margin": 0.05, "all methods": {"on_each_member's_sign": {"agree": 2, "disagree": 0}, "on_each_pair's_order": {"agree": 0, "disagree": 1}}, "PBE0-D3(BJ) against ωB97M-V": {"on_each_member's_sign": {"agree": 2, "disagree": 0}, "on_each_pair's_order": {"agree": 0, "disagree": 1}, "mean_difference": 0.145, "mean_absolute_difference_as_percent_of_the_mean_size": 10.5, "mean_absolute_difference_in_changes_between_members_as_percent_of_their_mean_size": 125.0}, "r²SCAN-D4 against ωB97M-V": {"on_each_member's_sign": {"agree": 2, "disagree": 0}, "on_each_pair's_order": {"agree": 0, "disagree": 0, "too_close_to_tell": 1}, "mean_difference": 0.155, "mean_absolute_difference_as_percent_of_the_mean_size": 9.9, "mean_absolute_difference_in_changes_between_members_as_percent_of_their_mean_size": 117.9}, "B2GP-PLYP-D3(BJ) against ωB97M-V": {"on_each_member's_sign": {"agree": 2, "disagree": 0}, "on_each_pair's_order": {"agree": 1, "disagree": 0}, "mean_difference": 0.13, "mean_absolute_difference_as_percent_of_the_mean_size": 7.8, "mean_absolute_difference_in_changes_between_members_as_percent_of_their_mean_size": 50.0}, "CCSD(T) against ωB97M-V": {"on_each_member's_sign": {"agree": 2, "disagree": 0}, "on_each_pair's_order": {"agree": 1, "disagree": 0}, "mean_difference": 0.01, "mean_absolute_difference_as_percent_of_the_mean_size": 1.8, "mean_absolute_difference_in_changes_between_members_as_percent_of_their_mean_size": 21.4}}}, {"quantity": "the threshold at 0 K of dissociative ionisation, in eV", "methods_and_checks": ["A threshold is the least energy that an electron has to bring for the parts at rest, with no barrier or resonance calculated, and a negative one means that the step gives out energy. Single points in PySCF, in a triple-zeta basis with diffuse functions (quadruple zeta for CCSD(T)), on ωB97X-D3(BJ) structures, with a shared spin–orbit shift and, unless the value is vertical, zero-point energy. A member may never have been made. Each ion has the lowest form that any start reached. Other isomers weren't searched for, and may lie lower. The check that follows covers only the members that are marked as within it. On 16 measured thresholds of dissociative ionisation (of halomethanes, three hydrides and three carbonyls), ωB97M-V is off by a mean of 0.25 eV (2.1%), which passes the limit of 3% that was set beforehand, as do its trends."], "members": [{"member": "e⁻ + ZrCl(OH) → Zr(OH)⁺ + Cl + 2 e⁻", "note": "The singlet of ZrCl(OH) lies too close to its triplet to be sure of its spin.", "ωB97M-V": 11.33, "PBE0-D3(BJ)": 11.35, "r²SCAN-D4": 11.42, "B2GP-PLYP-D3(BJ)": 11.37, "CCSD(T)": 11.38}, {"member": "e⁻ + ZrCl2(OH) → ZrCl(OH)⁺ + Cl + 2 e⁻", "ωB97M-V": 12.03, "PBE0-D3(BJ)": 11.99, "r²SCAN-D4": 12.04, "B2GP-PLYP-D3(BJ)": 12.08, "CCSD(T)": 12.1}], "agreement": {"margin": 0.05, "all methods": {"on_each_member's_sign": {"agree": 2, "disagree": 0}, "on_each_pair's_order": {"agree": 1, "disagree": 0}}, "PBE0-D3(BJ) against ωB97M-V": {"on_each_member's_sign": {"agree": 2, "disagree": 0}, "on_each_pair's_order": {"agree": 1, "disagree": 0}, "mean_difference": -0.01, "mean_absolute_difference_as_percent_of_the_mean_size": 0.3, "mean_absolute_difference_in_changes_between_members_as_percent_of_their_mean_size": 8.6}, "r²SCAN-D4 against ωB97M-V": {"on_each_member's_sign": {"agree": 2, "disagree": 0}, "on_each_pair's_order": {"agree": 1, "disagree": 0}, "mean_difference": 0.05, "mean_absolute_difference_as_percent_of_the_mean_size": 0.4, "mean_absolute_difference_in_changes_between_members_as_percent_of_their_mean_size": 11.4}, "B2GP-PLYP-D3(BJ) against ωB97M-V": {"on_each_member's_sign": {"agree": 2, "disagree": 0}, "on_each_pair's_order": {"agree": 1, "disagree": 0}, "mean_difference": 0.045, "mean_absolute_difference_as_percent_of_the_mean_size": 0.4, "mean_absolute_difference_in_changes_between_members_as_percent_of_their_mean_size": 1.4}, "CCSD(T) against ωB97M-V": {"on_each_member's_sign": {"agree": 2, "disagree": 0}, "on_each_pair's_order": {"agree": 1, "disagree": 0}, "mean_difference": 0.06, "mean_absolute_difference_as_percent_of_the_mean_size": 0.5, "mean_absolute_difference_in_changes_between_members_as_percent_of_their_mean_size": 2.9}}}, {"quantity": "the threshold at 0 K of dissociative attachment, with the electron on what remains, in eV", "methods_and_checks": ["A threshold is the least energy that an electron has to bring for the parts at rest, with no barrier or resonance calculated, and a negative one means that the step gives out energy. Single points in PySCF, in a triple-zeta basis with diffuse functions (quadruple zeta for CCSD(T)), on ωB97X-D3(BJ) structures, with a shared spin–orbit shift and, unless the value is vertical, zero-point energy. A member may never have been made. Each ion has the lowest form that any start reached. Other isomers weren't searched for, and may lie lower. Thresholds of attachment aren't checked against measurements."], "members": [{"member": "e⁻ + ZrCl(OH) → Zr(OH)⁻ + Cl", "note": "The singlet of ZrCl(OH) lies too close to its triplet to be sure of its spin. In the reference determinant of B2GP-PLYP-D3(BJ), Zr(OH)⁻ is a mixture of spins (⟨S²⟩ is 2.21, against 2.00 for a pure triplet), which makes B2GP-PLYP-D3(BJ) less sure.", "ωB97M-V": 4.69, "PBE0-D3(BJ)": 4.73, "r²SCAN-D4": 4.81, "B2GP-PLYP-D3(BJ)": 4.87, "CCSD(T)": 4.6}, {"member": "e⁻ + ZrCl2(OH) → ZrCl(OH)⁻ + Cl", "ωB97M-V": 4.3, "PBE0-D3(BJ)": 4.46, "r²SCAN-D4": 4.52, "B2GP-PLYP-D3(BJ)": 4.36, "CCSD(T)": 4.22}], "agreement": {"margin": 0.05, "all methods": {"on_each_member's_sign": {"agree": 2, "disagree": 0}, "on_each_pair's_order": {"agree": 1, "disagree": 0}}, "PBE0-D3(BJ) against ωB97M-V": {"on_each_member's_sign": {"agree": 2, "disagree": 0}, "on_each_pair's_order": {"agree": 1, "disagree": 0}, "mean_difference": 0.1, "mean_absolute_difference_as_percent_of_the_mean_size": 2.2, "mean_absolute_difference_in_changes_between_members_as_percent_of_their_mean_size": 30.8}, "r²SCAN-D4 against ωB97M-V": {"on_each_member's_sign": {"agree": 2, "disagree": 0}, "on_each_pair's_order": {"agree": 1, "disagree": 0}, "mean_difference": 0.17, "mean_absolute_difference_as_percent_of_the_mean_size": 3.8, "mean_absolute_difference_in_changes_between_members_as_percent_of_their_mean_size": 25.6}, "B2GP-PLYP-D3(BJ) against ωB97M-V": {"on_each_member's_sign": {"agree": 2, "disagree": 0}, "on_each_pair's_order": {"agree": 1, "disagree": 0}, "mean_difference": 0.12, "mean_absolute_difference_as_percent_of_the_mean_size": 2.7, "mean_absolute_difference_in_changes_between_members_as_percent_of_their_mean_size": 30.8}, "CCSD(T) against ωB97M-V": {"on_each_member's_sign": {"agree": 2, "disagree": 0}, "on_each_pair's_order": {"agree": 1, "disagree": 0}, "mean_difference": -0.085, "mean_absolute_difference_as_percent_of_the_mean_size": 1.9, "mean_absolute_difference_in_changes_between_members_as_percent_of_their_mean_size": 2.6}}}]}